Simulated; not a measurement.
{"series": "A free film of polar orthorhombic (Pca2₁) HfO2 with (101) faces, 8 layers of cations thick, at its crystal's own lattice, with n × (H2O taken up) on each face of the cell, with 1 × (H⁺ taken off on the polarisation's positive face and H⁺ added on its negative one) in the cell", "what_changes": "the number n", "about": "These values are gathered from the members' own records, and the series may have further members that aren't given here. A pair of members is compared in the methods that have both. The methods disagree on it if two put it in opposite orders, each by more than any stated margin, and it's otherwise too close to tell if one is within that margin. Signs are counted likewise. A percentage is null where the mean size is within the margin. Agreement between methods doesn't show that they're right.", "quantities": [{"quantity": "the mean surface energy of its two faces, against free H2O at 0 K, in J/m²", "methods_and_checks": ["Single points, in VASP unless another code is named, on r²SCAN+rVV10 structures that the learned potential PET-MAD searched, at 0 K with static nuclei. One-shot HSE06 is HSE06's energy and levels on r²SCAN+rVV10's orbitals, without self-consistency. It hasn't been checked against measurements. A search with twice the effort, from another seed, found a lower form, by over 0.02 J/m², in 3 of 34 films with an ending or moved ions that keep their phase. The largest gain was 0.09 J/m², or 8% of their mean surface energy. The records give the forms so found, but a film with no such start may have missed as much."], "members": [{"member": "n = 1", "note": "The bare film that its change counts from is only metastable, 0.27 J/m² over one that has left the phase, in r²SCAN+rVV10.", "r²SCAN+rVV10": 1.115, "r²SCAN": 0.929, "PBEsol": 0.862, "LDA": 0.944, "one-shot HSE06": 0.882, "HSE06": 0.877}, {"member": "n = 2", "note": "The bare film that its change counts from is only metastable, 0.27 J/m² over one that has left the phase, in r²SCAN+rVV10.", "r²SCAN+rVV10": 0.366, "r²SCAN": 0.227, "PBEsol": 0.191, "LDA": 0.118, "one-shot HSE06": 0.228}, {"member": "n = 3", "note": "The bare film that its change counts from is only metastable, 0.27 J/m² over one that has left the phase, in r²SCAN+rVV10. Some of its molecules are on no cation, and its levels depend on how those are turned, so they aren't compared.", "r²SCAN+rVV10": -0.078, "r²SCAN": -0.151, "PBEsol": -0.192, "LDA": -0.441, "one-shot HSE06": -0.066}, {"member": "n = 4", "note": "The bare film that its change counts from is only metastable, 0.27 J/m² over one that has left the phase, in r²SCAN+rVV10. Some of its molecules are on no cation, and its levels depend on how those are turned, so they aren't compared.", "r²SCAN+rVV10": -0.5, "r²SCAN": -0.497, "PBEsol": -0.568, "LDA": -0.995, "one-shot HSE06": -0.321}], "agreement": {"margin": 0.02, "all methods": {"on_each_member's_sign": {"agree": 4, "disagree": 0}, "on_each_pair's_order": {"agree": 6, "disagree": 0}}, "r²SCAN against r²SCAN+rVV10": {"on_each_member's_sign": {"agree": 4, "disagree": 0}, "on_each_pair's_order": {"agree": 6, "disagree": 0}, "mean_difference": -0.0987, "mean_absolute_difference_as_percent_of_the_mean_size": 19.5, "mean_absolute_difference_in_changes_between_members_as_percent_of_their_mean_size": 12.0}, "PBEsol against r²SCAN+rVV10": {"on_each_member's_sign": {"agree": 4, "disagree": 0}, "on_each_pair's_order": {"agree": 6, "disagree": 0}, "mean_difference": -0.152, "mean_absolute_difference_as_percent_of_the_mean_size": 29.6, "mean_absolute_difference_in_changes_between_members_as_percent_of_their_mean_size": 11.6}, "LDA against r²SCAN+rVV10": {"on_each_member's_sign": {"agree": 4, "disagree": 0}, "on_each_pair's_order": {"agree": 6, "disagree": 0}, "mean_difference": -0.319, "mean_absolute_difference_as_percent_of_the_mean_size": 62.0, "mean_absolute_difference_in_changes_between_members_as_percent_of_their_mean_size": 20.6}, "one-shot HSE06 against r²SCAN+rVV10": {"on_each_member's_sign": {"agree": 4, "disagree": 0}, "on_each_pair's_order": {"agree": 6, "disagree": 0}, "mean_difference": -0.045, "mean_absolute_difference_as_percent_of_the_mean_size": 27.3, "mean_absolute_difference_in_changes_between_members_as_percent_of_their_mean_size": 26.2}}}, {"quantity": "the film's energy over the compound's usual crystal, against free H2O at 0 K, in meV per cation", "methods_and_checks": ["Single points, in VASP unless another code is named, on r²SCAN+rVV10 structures that the learned potential PET-MAD searched, at 0 K with static nuclei. One-shot HSE06 is HSE06's energy and levels on r²SCAN+rVV10's orbitals, without self-consistency. It hasn't been checked against measurements. A search with twice the effort, from another seed, found a lower form, by over 0.02 J/m², in 3 of 34 films with an ending or moved ions that keep their phase. The largest gain was 0.09 J/m², or 8% of their mean surface energy. The records give the forms so found, but a film with no such start may have missed as much."], "members": [{"member": "n = 1", "note": "The bare film that its change counts from is only metastable, 0.27 J/m² over one that has left the phase, in r²SCAN+rVV10.", "r²SCAN+rVV10": 361.3, "r²SCAN": 325.4, "PBEsol": 304.9, "LDA": 316.8, "one-shot HSE06": 322.3, "HSE06": 321.6}, {"member": "n = 2", "note": "The bare film that its change counts from is only metastable, 0.27 J/m² over one that has left the phase, in r²SCAN+rVV10.", "r²SCAN+rVV10": 148.6, "r²SCAN": 126.1, "PBEsol": 114.3, "LDA": 82.1, "one-shot HSE06": 136.7}, {"member": "n = 3", "note": "The bare film that its change counts from is only metastable, 0.27 J/m² over one that has left the phase, in r²SCAN+rVV10. Some of its molecules are on no cation, and its levels depend on how those are turned, so they aren't compared.", "r²SCAN+rVV10": 22.6, "r²SCAN": 18.8, "PBEsol": 5.5, "LDA": -76.5, "one-shot HSE06": 53.2}, {"member": "n = 4", "note": "The bare film that its change counts from is only metastable, 0.27 J/m² over one that has left the phase, in r²SCAN+rVV10. Some of its molecules are on no cation, and its levels depend on how those are turned, so they aren't compared.", "r²SCAN+rVV10": -97.1, "r²SCAN": -79.5, "PBEsol": -101.3, "LDA": -234.1, "one-shot HSE06": -19.3}], "agreement": {"margin": 3.0, "all methods": {"on_each_member's_sign": {"agree": 3, "disagree": 1}, "on_each_pair's_order": {"agree": 6, "disagree": 0}}, "r²SCAN against r²SCAN+rVV10": {"on_each_member's_sign": {"agree": 4, "disagree": 0}, "on_each_pair's_order": {"agree": 6, "disagree": 0}, "mean_difference": -11.2, "mean_absolute_difference_as_percent_of_the_mean_size": 12.7, "mean_absolute_difference_in_changes_between_members_as_percent_of_their_mean_size": 11.9}, "PBEsol against r²SCAN+rVV10": {"on_each_member's_sign": {"agree": 4, "disagree": 0}, "on_each_pair's_order": {"agree": 6, "disagree": 0}, "mean_difference": -28.0, "mean_absolute_difference_as_percent_of_the_mean_size": 17.8, "mean_absolute_difference_in_changes_between_members_as_percent_of_their_mean_size": 11.6}, "LDA against r²SCAN+rVV10": {"on_each_member's_sign": {"agree": 3, "disagree": 1}, "on_each_pair's_order": {"agree": 6, "disagree": 0}, "mean_difference": -86.8, "mean_absolute_difference_as_percent_of_the_mean_size": 55.1, "mean_absolute_difference_in_changes_between_members_as_percent_of_their_mean_size": 20.7}, "one-shot HSE06 against r²SCAN+rVV10": {"on_each_member's_sign": {"agree": 4, "disagree": 0}, "on_each_pair's_order": {"agree": 6, "disagree": 0}, "mean_difference": 14.4, "mean_absolute_difference_as_percent_of_the_mean_size": 25.3, "mean_absolute_difference_in_changes_between_members_as_percent_of_their_mean_size": 26.2}}}, {"quantity": "the film's gap, in eV", "methods_and_checks": ["Single points, in VASP unless another code is named, on r²SCAN+rVV10 structures that the learned potential PET-MAD searched, at 0 K with static nuclei. One-shot HSE06 is HSE06's energy and levels on r²SCAN+rVV10's orbitals, without self-consistency. The crystals' ionisation energies in HSE06, one-shot or self-consistent, against 9 from photoemission on oxides and GaN: 7% off on average (our mark is 10%), and 3 are too large in size; the changes between them are 71% off (mark 50%), and 24 of 27 go the right way. This missed our marks. A search with twice the effort, from another seed, found a lower form, by over 0.02 J/m², in 3 of 34 films with an ending or moved ions that keep their phase. The largest gain was 0.09 J/m², or 8% of their mean surface energy. The records give the forms so found, but a film with no such start may have missed as much. With hydrogen on the faces, the levels depend on which of several nearly tied arrangements is lowest. In 33 of our first 94 watered films with several forms, those within 0.1 eV of each other differed by over 0.5 eV in the vacuum's step, and by up to 1.9 eV, or 30% of an ionisation energy. One-shot gaps are wider than self-consistent ones by 10% in TiO2, 32% in CeO2, and within 5% of them in our other compounds that had both."], "members": [{"member": "n = 1", "note": "The bare film that its change counts from is only metastable, 0.27 J/m² over one that has left the phase, in r²SCAN+rVV10.", "r²SCAN+rVV10": 4.65, "one-shot HSE06": 5.8, "HSE06": 5.65}, {"member": "n = 2", "note": "The bare film that its change counts from is only metastable, 0.27 J/m² over one that has left the phase, in r²SCAN+rVV10.", "r²SCAN+rVV10": 4.52, "one-shot HSE06": 5.32}, {"member": "n = 3", "note": "The bare film that its change counts from is only metastable, 0.27 J/m² over one that has left the phase, in r²SCAN+rVV10. Some of its molecules are on no cation, and its levels depend on how those are turned, so they aren't compared."}, {"member": "n = 4", "note": "The bare film that its change counts from is only metastable, 0.27 J/m² over one that has left the phase, in r²SCAN+rVV10. Some of its molecules are on no cation, and its levels depend on how those are turned, so they aren't compared."}], "agreement": {"margin": 0.05, "all methods": {"on_each_member's_sign": {"agree": 2, "disagree": 0}, "on_each_pair's_order": {"agree": 1, "disagree": 0}}, "one-shot HSE06 against r²SCAN+rVV10": {"on_each_member's_sign": {"agree": 2, "disagree": 0}, "on_each_pair's_order": {"agree": 1, "disagree": 0}, "mean_difference": 0.975, "mean_absolute_difference_as_percent_of_the_mean_size": 21.3, "mean_absolute_difference_in_changes_between_members_as_percent_of_their_mean_size": 269.2}}}, {"quantity": "the crystal's ionisation energy through the film's faces, as their mean, in eV", "methods_and_checks": ["Single points, in VASP unless another code is named, on r²SCAN+rVV10 structures that the learned potential PET-MAD searched, at 0 K with static nuclei. One-shot HSE06 is HSE06's energy and levels on r²SCAN+rVV10's orbitals, without self-consistency. The crystals' ionisation energies in HSE06, one-shot or self-consistent, against 9 from photoemission on oxides and GaN: 7% off on average (our mark is 10%), and 3 are too large in size; the changes between them are 71% off (mark 50%), and 24 of 27 go the right way. This missed our marks. A search with twice the effort, from another seed, found a lower form, by over 0.02 J/m², in 3 of 34 films with an ending or moved ions that keep their phase. The largest gain was 0.09 J/m², or 8% of their mean surface energy. The records give the forms so found, but a film with no such start may have missed as much. With hydrogen on the faces, the levels depend on which of several nearly tied arrangements is lowest. In 33 of our first 94 watered films with several forms, those within 0.1 eV of each other differed by over 0.5 eV in the vacuum's step, and by up to 1.9 eV, or 30% of an ionisation energy. One-shot gaps are wider than self-consistent ones by 10% in TiO2, 32% in CeO2, and within 5% of them in our other compounds that had both."], "members": [{"member": "n = 1", "note": "The bare film that its change counts from is only metastable, 0.27 J/m² over one that has left the phase, in r²SCAN+rVV10.", "r²SCAN+rVV10": 6.5, "one-shot HSE06": 7.25, "HSE06": 7.21}, {"member": "n = 2", "note": "The bare film that its change counts from is only metastable, 0.27 J/m² over one that has left the phase, in r²SCAN+rVV10.", "r²SCAN+rVV10": 6.21, "one-shot HSE06": 6.97}, {"member": "n = 3", "note": "The bare film that its change counts from is only metastable, 0.27 J/m² over one that has left the phase, in r²SCAN+rVV10. Some of its molecules are on no cation, and its levels depend on how those are turned, so they aren't compared."}, {"member": "n = 4", "note": "The bare film that its change counts from is only metastable, 0.27 J/m² over one that has left the phase, in r²SCAN+rVV10. Some of its molecules are on no cation, and its levels depend on how those are turned, so they aren't compared."}], "agreement": {"margin": 0.05, "all methods": {"on_each_member's_sign": {"agree": 2, "disagree": 0}, "on_each_pair's_order": {"agree": 1, "disagree": 0}}, "one-shot HSE06 against r²SCAN+rVV10": {"on_each_member's_sign": {"agree": 2, "disagree": 0}, "on_each_pair's_order": {"agree": 1, "disagree": 0}, "mean_difference": 0.755, "mean_absolute_difference_as_percent_of_the_mean_size": 11.9, "mean_absolute_difference_in_changes_between_members_as_percent_of_their_mean_size": 3.4}}}, {"quantity": "the energy of the change from the bare film, against free H2O at 0 K, in eV for the whole cell", "methods_and_checks": ["Single points, in VASP unless another code is named, on r²SCAN+rVV10 structures that the learned potential PET-MAD searched, at 0 K with static nuclei. One-shot HSE06 is HSE06's energy and levels on r²SCAN+rVV10's orbitals, without self-consistency. It hasn't been checked against measurements. A search with twice the effort, from another seed, found a lower form, by over 0.02 J/m², in 3 of 34 films with an ending or moved ions that keep their phase. The largest gain was 0.09 J/m², or 8% of their mean surface energy. The records give the forms so found, but a film with no such start may have missed as much."], "members": [{"member": "n = 1", "note": "The bare film that its change counts from is only metastable, 0.27 J/m² over one that has left the phase, in r²SCAN+rVV10.", "r²SCAN+rVV10": -5.702, "r²SCAN": -5.314, "PBEsol": -5.031, "LDA": -5.732, "one-shot HSE06": -4.767, "HSE06": -4.751}, {"member": "n = 2", "note": "The bare film that its change counts from is only metastable, 0.27 J/m² over one that has left the phase, in r²SCAN+rVV10.", "r²SCAN+rVV10": -9.105, "r²SCAN": -8.503, "PBEsol": -8.081, "LDA": -9.487, "one-shot HSE06": -7.736}, {"member": "n = 3", "note": "The bare film that its change counts from is only metastable, 0.27 J/m² over one that has left the phase, in r²SCAN+rVV10. Some of its molecules are on no cation, and its levels depend on how those are turned, so they aren't compared.", "r²SCAN+rVV10": -11.12, "r²SCAN": -10.218, "PBEsol": -9.822, "LDA": -12.025, "one-shot HSE06": -9.073}, {"member": "n = 4", "note": "The bare film that its change counts from is only metastable, 0.27 J/m² over one that has left the phase, in r²SCAN+rVV10. Some of its molecules are on no cation, and its levels depend on how those are turned, so they aren't compared.", "r²SCAN+rVV10": -13.037, "r²SCAN": -11.792, "PBEsol": -11.53, "LDA": -14.546, "one-shot HSE06": -10.233}], "agreement": {"margin": 0.03, "all methods": {"on_each_member's_sign": {"agree": 4, "disagree": 0}, "on_each_pair's_order": {"agree": 6, "disagree": 0}}, "r²SCAN against r²SCAN+rVV10": {"on_each_member's_sign": {"agree": 4, "disagree": 0}, "on_each_pair's_order": {"agree": 6, "disagree": 0}, "mean_difference": 0.784, "mean_absolute_difference_as_percent_of_the_mean_size": 8.1, "mean_absolute_difference_in_changes_between_members_as_percent_of_their_mean_size": 12.0}, "PBEsol against r²SCAN+rVV10": {"on_each_member's_sign": {"agree": 4, "disagree": 0}, "on_each_pair's_order": {"agree": 6, "disagree": 0}, "mean_difference": 1.13, "mean_absolute_difference_as_percent_of_the_mean_size": 11.5, "mean_absolute_difference_in_changes_between_members_as_percent_of_their_mean_size": 11.6}, "LDA against r²SCAN+rVV10": {"on_each_member's_sign": {"agree": 4, "disagree": 0}, "on_each_pair's_order": {"agree": 6, "disagree": 0}, "mean_difference": -0.706, "mean_absolute_difference_as_percent_of_the_mean_size": 7.3, "mean_absolute_difference_in_changes_between_members_as_percent_of_their_mean_size": 20.6}, "one-shot HSE06 against r²SCAN+rVV10": {"on_each_member's_sign": {"agree": 4, "disagree": 0}, "on_each_pair's_order": {"agree": 6, "disagree": 0}, "mean_difference": 1.79, "mean_absolute_difference_as_percent_of_the_mean_size": 18.4, "mean_absolute_difference_in_changes_between_members_as_percent_of_their_mean_size": 26.2}}}, {"quantity": "the mean surface stress, in N/m", "methods_and_checks": ["Single points, in VASP unless another code is named, on r²SCAN+rVV10 structures that the learned potential PET-MAD searched, at 0 K with static nuclei. One-shot HSE06 is HSE06's energy and levels on r²SCAN+rVV10's orbitals, without self-consistency. It hasn't been checked against measurements. A search with twice the effort, from another seed, found a lower form, by over 0.02 J/m², in 3 of 34 films with an ending or moved ions that keep their phase. The largest gain was 0.09 J/m², or 8% of their mean surface energy. The records give the forms so found, but a film with no such start may have missed as much."], "members": [{"member": "n = 1", "note": "The bare film that its change counts from is only metastable, 0.27 J/m² over one that has left the phase, in r²SCAN+rVV10.", "r²SCAN+rVV10": 2.8}, {"member": "n = 2", "note": "The bare film that its change counts from is only metastable, 0.27 J/m² over one that has left the phase, in r²SCAN+rVV10.", "r²SCAN+rVV10": 0.82}, {"member": "n = 3", "note": "The bare film that its change counts from is only metastable, 0.27 J/m² over one that has left the phase, in r²SCAN+rVV10. Some of its molecules are on no cation, and its levels depend on how those are turned, so they aren't compared.", "r²SCAN+rVV10": -0.06}, {"member": "n = 4", "note": "The bare film that its change counts from is only metastable, 0.27 J/m² over one that has left the phase, in r²SCAN+rVV10. Some of its molecules are on no cation, and its levels depend on how those are turned, so they aren't compared.", "r²SCAN+rVV10": 0.17}]}, {"quantity": "the vacuum's level beside the polarisation's negative face, over that beside its positive one, in eV", "methods_and_checks": ["Single points, in VASP unless another code is named, on r²SCAN+rVV10 structures that the learned potential PET-MAD searched, at 0 K with static nuclei. One-shot HSE06 is HSE06's energy and levels on r²SCAN+rVV10's orbitals, without self-consistency. It hasn't been checked against measurements. A search with twice the effort, from another seed, found a lower form, by over 0.02 J/m², in 3 of 34 films with an ending or moved ions that keep their phase. The largest gain was 0.09 J/m², or 8% of their mean surface energy. The records give the forms so found, but a film with no such start may have missed as much. With hydrogen on the faces, the levels depend on which of several nearly tied arrangements is lowest. In 33 of our first 94 watered films with several forms, those within 0.1 eV of each other differed by over 0.5 eV in the vacuum's step, and by up to 1.9 eV, or 30% of an ionisation energy."], "members": [{"member": "n = 1", "note": "The bare film that its change counts from is only metastable, 0.27 J/m² over one that has left the phase, in r²SCAN+rVV10.", "r²SCAN+rVV10": 0.26, "r²SCAN": 0.27, "PBEsol": 0.22, "LDA": 0.21}, {"member": "n = 2", "note": "The bare film that its change counts from is only metastable, 0.27 J/m² over one that has left the phase, in r²SCAN+rVV10.", "r²SCAN+rVV10": -1.46, "r²SCAN": -1.46, "PBEsol": -1.33, "LDA": -1.29}], "agreement": {"margin": 0.05, "all methods": {"on_each_member's_sign": {"agree": 2, "disagree": 0}, "on_each_pair's_order": {"agree": 1, "disagree": 0}}, "r²SCAN against r²SCAN+rVV10": {"on_each_member's_sign": {"agree": 2, "disagree": 0}, "on_each_pair's_order": {"agree": 1, "disagree": 0}, "mean_difference": 0.005, "mean_absolute_difference_as_percent_of_the_mean_size": 0.6, "mean_absolute_difference_in_changes_between_members_as_percent_of_their_mean_size": 0.6}, "PBEsol against r²SCAN+rVV10": {"on_each_member's_sign": {"agree": 2, "disagree": 0}, "on_each_pair's_order": {"agree": 1, "disagree": 0}, "mean_difference": 0.045, "mean_absolute_difference_as_percent_of_the_mean_size": 9.9, "mean_absolute_difference_in_changes_between_members_as_percent_of_their_mean_size": 9.9}, "LDA against r²SCAN+rVV10": {"on_each_member's_sign": {"agree": 2, "disagree": 0}, "on_each_pair's_order": {"agree": 1, "disagree": 0}, "mean_difference": 0.06, "mean_absolute_difference_as_percent_of_the_mean_size": 12.8, "mean_absolute_difference_in_changes_between_members_as_percent_of_their_mean_size": 12.8}}}, {"quantity": "the polar shift in the film's middle, as a percentage of the crystal's", "methods_and_checks": ["Single points, in VASP unless another code is named, on r²SCAN+rVV10 structures that the learned potential PET-MAD searched, at 0 K with static nuclei. One-shot HSE06 is HSE06's energy and levels on r²SCAN+rVV10's orbitals, without self-consistency. It hasn't been checked against measurements. A search with twice the effort, from another seed, found a lower form, by over 0.02 J/m², in 3 of 34 films with an ending or moved ions that keep their phase. The largest gain was 0.09 J/m², or 8% of their mean surface energy. The records give the forms so found, but a film with no such start may have missed as much. With hydrogen on the faces, the levels depend on which of several nearly tied arrangements is lowest. In 33 of our first 94 watered films with several forms, those within 0.1 eV of each other differed by over 0.5 eV in the vacuum's step, and by up to 1.9 eV, or 30% of an ionisation energy."], "members": [{"member": "n = 1", "note": "The bare film that its change counts from is only metastable, 0.27 J/m² over one that has left the phase, in r²SCAN+rVV10.", "r²SCAN+rVV10": 111.0}, {"member": "n = 2", "note": "The bare film that its change counts from is only metastable, 0.27 J/m² over one that has left the phase, in r²SCAN+rVV10.", "r²SCAN+rVV10": 102.0}, {"member": "n = 3", "note": "The bare film that its change counts from is only metastable, 0.27 J/m² over one that has left the phase, in r²SCAN+rVV10. Some of its molecules are on no cation, and its levels depend on how those are turned, so they aren't compared.", "r²SCAN+rVV10": 104.0}, {"member": "n = 4", "note": "The bare film that its change counts from is only metastable, 0.27 J/m² over one that has left the phase, in r²SCAN+rVV10. Some of its molecules are on no cation, and its levels depend on how those are turned, so they aren't compared.", "r²SCAN+rVV10": 105.0}]}]}